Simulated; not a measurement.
{"formula": "Rb2Pt(CN)4", "space_group": "Imma", "property": "point defect", "of": {"defect": "interstitial H"}, "method": {"name": "r²SCAN supercell at one k-point, searched from several starting structures in PBEsol, corrected for its size, and set against HSE06's band edges", "program": "VASP 6.6.1, with our DFT code for the band edges and the permittivity, and pydefect 0.10.1 for the correction", "known_error": "Hydrogen's levels were 0.07 eV from measured ones on average in eight semiconductors, though in wide gaps it came out deep where a shallow state is also seen; formation energies were 0.5 eV off for Schottky and Frenkel pairs, nearly all in halides, and a like calculation of neutral oxygen vacancies was 0.8 eV off."}, "notes": ["Charges from +1 to −1 were calculated, in a supercell of 66 atoms whose images lie 11.2 Å apart. There, at one mean-value k-point, away from Γ, VASP relaxed 13 defect structures with PBEsol, and then, with r²SCAN, the best at each charge that the defect held. A relaxation stops, often at its first step in the second functional, once it is predicted to gain under 4 meV more in the first or 8 meV in the second, and that gain is counted. One that runs out of steps may have up to 50 meV left. The size correction (after Kumagai and Oba) uses a static permittivity of 4.6 to 5.6 by axis.", "Only its likeliest places were calculated, so a lower one may have been missed. Only the nearest neighbours are listed, so longer bonds may be left out. In such a compound of Pt, HSE06's gap may be too wide as well as too narrow, and the levels' depths err with it. The edges' error also passes into the formation energies of charged states, and of those with a shallow or localised carrier.", "The remaining notes are on the crystal's structure and ground state.", "The gap in r²SCAN is typically 20 to 30% too narrow, by our tests.", "With spin–orbit coupling a gap in r²SCAN is usually too narrow, so it needn't be nearer the real one than the gap without."], "caution": "Some of these results are doubtful; see the notes after them.", "structure": {"cell": {"a": 7.435, "b": 11.167, "c": 11.184}, "sites": [["Rb", "4a", 0, 0, 0], ["Rb", "4e", 0, 0.25, 0.7221], ["Pt", "4c", 0.25, 0.25, 0.25], ["C", "8g", 0.25, 0.0727, 0.25], ["C", "8i", 0.2373, 0.25, 0.0733], ["N", "8g", 0.25, 0.5315, 0.25], ["N", "8i", 0.2206, 0.25, 0.9699]], "relaxed_in": "r²SCAN", "starting_structure": "a measured one from the Crystallography Open Database"}, "values": {"host_band_gap_eV": 3.48, "stable_charges": [1, 0, -1], "transition_levels": [{"charges": "+1/0", "above_valence_band_eV": 2.14, "below_conduction_band_eV": 1.35}, {"charges": "0/-1", "above_valence_band_eV": 2.97, "below_conduction_band_eV": 0.51}], "formation_energy_with_fermi_level_at_valence_band_top_eV": {"+1": -0.55, "0": 1.59, "-1": 4.56}, "formation_energy_with_fermi_level_in_mid_gap_eV": 1.19, "growth_for_these_energies": {"favours_the_defect": "most", "chemical_potentials_from_elements_at_0_K_eV": {"H": -0.71}, "in_equilibrium_with": ["H₂ gas at 1000 K and 1 bar"]}, "unpaired_electrons": {"+1": 0, "0": 1, "-1": 0}, "capture_of_a_carrier": {"charge_before": 0, "captures": "hole", "zero_phonon_line_eV": 2.14, "relaxation_energy_eV": 0.68, "mean_phonon_energy_meV": null, "huang_rhys_factor": null, "classical_barrier_to_nonradiative_capture_eV": null, "emission_peak_if_radiative_eV": 1.45, "emission_width_at_300_K_eV": 0.48}}, "ground_state": {"method": "r²SCAN", "program": "our DFT code", "energy_above_hull_meV_per_atom": 0, "magnetic_order": "none"}, "notes_on_the_results": {"notes": ["Aligned by the mean electrostatic potential, HSE06's valence-band top lies 0.56 eV below r²SCAN's, and its conduction-band bottom 0.33 eV above r²SCAN's, whose gap is 2.60 eV with the supercell's settings. These values leave out spin–orbit coupling, which narrows the ground state's gap by 0.19 eV. Unless it is said below, a deep level stays put while those edges move, so its depth changes by that edge's shift.", "At a charge of +1, it has 2 N at 1.18 to 1.35 Å, and 2 N atoms have moved 0.7 to 0.8 Å towards it. At a charge of 0, with one unpaired electron and 52% of the atoms' spin on two Pt and one H, it has 2 Pt at 1.80 Å. At a charge of −1, it has 2 Pt at 1.84 Å.", "At a charge of 0 the defect can capture a hole from the valence-band top, which frees 2.14 eV. The atoms then rearrange, by 10.2 amu^½ Å in mass-weighted distance, and give 0.68 eV to phonons, so the emission peaks at 1.45 eV. Of that relaxation, 0.25 eV is the correction for the cell's size, mostly for the ions' polarisation beyond it. The motion and its forces are only those within the cell. An atom moves by 1.5 Å or more, so that distance is too long if a like site lies nearer. By the forces that set off that motion, the phonons' mean energy is 36 meV, and so the Huang–Rhys factor is 19. That makes the band 0.37 eV wide at half its height in the cold, and 0.48 eV at 300 K. The two states' parabolas cross 0.77 eV up, which is the classical barrier to capture without light. Any error in HSE06's gap passes into these energies. One pair of parabolas doesn't describe so long a move, so the phonons' energy, the Huang–Rhys factor and the barrier can't be trusted. The hole is taken from its band's edge, though by this method it first traps itself in this crystal, by 0.29 eV, which would lower the zero-phonon line by as much. In our tests in GaN, this method's emission peaks were 0.15 to 0.9 eV too low.", "H₂ is taken as no richer than at 1000 K and 1 bar, and all else is at 0 K. With the Fermi level less than 0.55 eV above the valence-band top its energy is below zero, so it would form until it had pushed the Fermi level back."]}, "run_times": {"this_property": ["Our DFT code, HSE06 single point with band energies (22 atoms, 3×3×3 k-mesh, bands at 1 k-point): 1.8 min on 16 vCPUs (AMD EPYC).", "Our DFT code, r²SCAN single point with band energies (22 atoms, 45 k-points, bands at 4 k-points): 14 s on 4 vCPUs (AMD EPYC).", "Our DFT code, r²SCAN DFPT Γ-point phonons, permittivity and Born charges with their ground state (22 atoms, 32 k-points, further k-points of its own for the field's response): 7 s on one H100 GPU.", "pydefect, finite-size charge corrections, 16 runs: 2 to 3 s each on 4 vCPUs (AMD EPYC), summing to 34 s.", "Its runs, timed or not, include those on the perfect crystal, and any on an element, but not those behind its hull of competing phases."]}}